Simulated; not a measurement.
{"formula": "AgBS2", "space_group": "P2_1", "property": "band gap", "method": {"name": "HSE06, without phonons or spin–orbit coupling, but for the values that name the coupling", "program": "dft", "known_error": "In our tests on 80 compounds of Cu or Ag, HSE06 missed the measured gap by 0.35 eV on average, and was usually too narrow."}, "notes": ["HSE06's band edges were sought on its k-mesh, at points where the ground state's bands lie at or near their edges, and where its own levels pointed to a narrower gap. So a place that symmetry doesn't fix is usually taken from those bands, and is only rough.", "Coordinates of k are in the reciprocal axes of the conventional cell."], "structure": {"cell": {"a": 4.269, "b": 4.854, "c": 7.511, "beta": 100.23}, "sites": [["Ag", "2a", 0.1778, 0, 0.1153], ["B", "2a", 0.102, 0.1016, 0.6133], ["S", "2a", 0.1599, 0.2962, 0.407], ["S", "2a", 0.2931, 0.2141, 0.8305]], "relaxed_in": "r²SCAN", "starting_structure": "a calculated one from the Alexandria database"}, "values": {"band_gap_eV": 2.6, "gap_type": "indirect", "valence_top_at": "near k = (0, 0.45, 0.5)", "conduction_bottom_at": "near k = (0.04, 0.26, −0.45)", "least_direct_gap_eV": 2.69, "least_direct_gap_at": "near k = (0.03, 0.33, −0.39)", "band_gap_with_spin_orbit_eV": 2.57}, "ground_state": {"method": "r²SCAN", "program": "dft", "energy_above_hull_meV_per_atom": 72, "band_gap_eV": 1.9, "magnetic_order": "none"}, "notes_on_the_results": {"notes": ["At their nearest, the two edges' k-points lie 0.27 Å⁻¹ apart.", "The gap with spin–orbit coupling is HSE06's, less the 0.03 eV that the coupling takes from the gap in r²SCAN on this structure.", "The remaining notes are on the crystal's structure and ground state.", "The crystal lies 72 meV per atom above another structure of this formula, one built by analogy with a form of NaBS₂, in space group R3c."]}, "run_times": {"this_property": ["HSE06 single point with band energies (8 atoms, 75 k-points, bands at 9 k-points): 35 s on 16 vCPUs (AMD EPYC).", "r²SCAN+SOC single point with band energies (8 atoms, 75 k-points, with a search for the band edges over many further k-points): 20 s on 16 vCPUs (AMD EPYC).", "Together these used 15 vCPU-minutes.", "Of these, the runs added for a study of the band edges with spin–orbit coupling (methods run: r²SCAN+SOC) used 5.3 vCPU-minutes.", "A calculation may also rest on runs that weren't added for it."]}}